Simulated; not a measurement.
{"formula": "Pd3AuTe6", "space_group": "R3", "property": "relaxed structure and formation energy", "method": {"name": "r²SCAN+rVV10", "program": "dft"}, "notes": ["A learned potential took the relaxation's first steps, and DFT finished it. No distortion of lower symmetry was looked for, except any that an order of spins or orbitals brings, so the crystal may be unstable against one.", "The values with spin–orbit coupling rest on a further run, with no atom moved. All the others leave it out.", "The hull is built from a list of measured and predicted phases of these elements, in the same method. Most of those were relaxed by a learned potential and then loosely by DFT, which in a few left the potential's cell as it was.", "In our tests the cohesive energies of 22 transition metals missed by 0.4 eV per atom on average, and a compound carries its elements' errors in proportion.", "The states at the Fermi level are averaged over about 0.1 eV.", "A label such as Pd1 counts that element's sites, in the structure's order.", "The formation energy is relative to fcc Pd (ferromagnetic in r²SCAN+rVV10, unlike the real metal; the moments lower that metal by about 10 meV per Pd atom), fcc Au and trigonal Te.", "Our list of phases has no other structure of this formula, so none was compared."], "values": {"formation_energy_eV_per_atom": -0.208, "energy_above_hull_meV_per_atom": 106, "cohesive_energy_eV_per_atom": 3.43, "band_gap_eV": 0.0, "states_at_fermi_level_per_eV_per_atom": 0.51, "unenhanced_sommerfeld_coefficient_mJ_per_K2_per_mol_of_atoms": 1.21, "density_g_per_cm3": 8.42, "volume_Å3_per_atom": 25.27, "magnetic_order": "none", "formation_energy_with_spin_orbit_eV_per_atom": -0.205, "band_gap_with_spin_orbit_eV": 0.0, "states_at_fermi_level_with_spin_orbit_per_eV_per_atom": 0.51, "dimensions_of_bonding": 3, "is_polar": true, "nearest_neighbours_Å": {"Pd–Te": 2.7, "Au–Te": 2.77}, "neighbours": {"Pd1": "6 Te (3 at 2.70 and 3 at 2.77 Å) [PdTe₆ octahedron, angles 82 to 102°]", "Pd2": "6 Te (3 at 2.70 and 3 at 2.72 Å) [PdTe₆ octahedron, angles 83 to 101°]", "Pd3": "6 Te (3 at 2.70 and 3 at 2.76 Å) [PdTe₆ octahedron, angles 83 to 100°]", "Au": "6 Te (3 at 2.77 and 3 at 2.88 Å) [AuTe₆ octahedron, angles 82 to 105°]", "Te1": "3 Pd (1 at 2.70, 1 at 2.72 and 1 at 2.77 Å) and 1 Au at 2.77 Å", "Te2": "3 Pd (2 at 2.70 and 1 at 2.76 Å) and 1 Au at 2.88 Å"}, "shortest_distances_of_other_pairs_Å": {"Pd–Pd": 3.54, "Pd–Au": 3.58}, "lowest_mixture_of_other_formulas": [{"formula": "PdTe2", "space_group": "P-3m1", "share_of_atoms": 0.9, "formation_energy_eV_per_atom": -0.349, "structure_is_from": "the Materials Project"}, {"formula": "Au", "share_of_atoms": 0.1}], "energy_above_that_mixture_meV_per_atom": 106}, "structure": {"cell": {"a": 7.006, "c": 17.835}, "sites": [["Pd", "3a", 0, 0, 0], ["Pd", "3a", 0, 0, 0.1984], ["Pd", "3a", 0, 0, 0.5047], ["Au", "3a", 0, 0, 0.7055], ["Te", "9b", 0.014, 0.3058, 0.1015], ["Te", "9b", 0.0238, 0.668, 0.2665]], "relaxed_in": "r²SCAN+rVV10", "before_relaxation": {"source": "a calculated one from the Alexandria database", "space_group": "R3", "cell": {"a": 7.103, "c": 17.859}, "sites": [["Pd", "3a", 0, 0, 0], ["Pd", "3a", 0, 0, 0.201], ["Pd", "3a", 0, 0, 0.5045], ["Au", "3a", 0, 0, 0.7073], ["Te", "9b", 0.014, 0.3033, 0.1028], ["Te", "9b", 0.0255, 0.6676, 0.2674]]}}, "notes_on_the_results": {"notes": ["Through its 6 Te, Pd1 shares a face with 1 Pd, edges with 3 Au, and corners with 9 Pd (Pd–Te–Pd 121 to 136°). Through its 6 Te, Pd2 shares a face with 1 Pd, edges with 3 Pd, and corners with 3 Pd (Pd–Te–Pd 121°) and 6 Au. Through its 6 Te, Pd3 shares a face with 1 Au, edges with 3 Pd, and corners with 6 Pd (Pd–Te–Pd 131 to 136°) and 3 Au. Through its 6 Te, Au shares a face with 1 Pd, edges with 3 Pd, and corners with 9 Pd.", "No lower state came from starting with parallel or opposed spins."], "on_the_method": {"known_error": "On compounds with a large volume per atom in our tests, it missed measured formation enthalpies by 0.06 eV per atom and volumes by 1.7% on average. Its competing phases and elements may have used any of our builds. Put on one zero, their energies agreed within 0.13 meV per atom in nine of ten, but about one magnetic run in fifty ended in another state."}}, "run_times": {"relaxation_and_ground_state": ["The learned potential PET-MAD, first guess at the structure, which DFT may not use (10 atoms): 13 s on 4 vCPUs (AMD EPYC).", "r²SCAN+rVV10 single point, 3 runs (10 atoms): from 32 s (128 k-points, light settings) to 39 s (50 k-points, spin-polarised) on 4 vCPUs (Intel Xeon), summing to 1.8 min.", "r²SCAN+rVV10 single point, 9 runs: from 9 s (10 atoms, 5×5×5 k-mesh, spin-polarised, light settings) to 37 s (20 atoms, 64 k-points, spin-polarised, light settings) on 16 vCPUs, summing to 2.4 min.", "r²SCAN+rVV10 relaxation (10 atoms, 162 k-points, 8 steps): 20 s on 16 vCPUs (AMD EPYC).", "r²SCAN+rVV10 single point with band energies (10 atoms, 6×6×6 k-mesh, bands at 172 k-points): 25 s on 16 vCPUs (AMD EPYC).", "r²SCAN+rVV10 single point with density of states (10 atoms, 4×4×4 k-mesh, 8×8×8 k-mesh for the density of states): 9 s on 16 vCPUs (AMD EPYC).", "r²SCAN+rVV10+SOC single point with density of states (10 atoms, 4×4×4 k-mesh, 8×8×8 k-mesh for the density of states): 54 s on 16 vCPUs (AMD EPYC).", "Together these used 75 vCPU-minutes."]}}